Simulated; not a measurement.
{"material": "amorphous SiO₂/largely crystalline HfO₂ with an oxide layer of 50% Y and 50% Zr", "family": "dipole layers between amorphous silica and largely crystalline hafnia", "design": {"dopant": "Y", "codopant": "Zr", "share": 50}, "added_cations_1e14_per_cm2": {"Y": 3.63, "Zr": 3.63}, "method": "Learned potentials made this structure. NEP89 quenched the two films, and PET-MAD relaxed them, and then, with every mass set to 25 u, melted the middle of the stack at 5000 K, held it at 3200 K for 4.5 ps, cooled it to 1400 K in 9 ps and then to 100 K, and relaxed it. r²SCAN at 500 eV (PAW, Γ point, dipole correction) then relaxed it for up to 12 steps, towards 0.12 eV/Å. Atoms tagged 0 stayed where the potentials put them, and those tagged 2 moved as one body. The undoped stacks' and crystalline oxides' values were calculated beforehand in the DFT code, with the same PAW files. A threshold shift is the vacuum step of a blank, which is the same stack with a layer of HfO₂, less this stack's.", "check_against_measurements": "This method missed its check: for six elements, differences between mean shifts were 0.32 V off, where 0.25 was allowed and predicting no change gives 0.44. That supports a large change's direction, and not its size. The other quantities are unchecked. Measured with Y alone, in other stacks: −0.14 V for 0.1 nm of its oxide, and −0.22 V for 0.7 nm (Zheng et al., IEEE Transactions on Electron Devices, 2022). No measured shift was compared for Zr.", "limits": "There is no silicon channel, gate metal or fixed charge, and the layer was put at the interface by hand. The potentials have no explicit long-range electrostatics. PET-MAD's energies favour large dipoles more than r²SCAN's do, so it probably exaggerates differences between layers. The slab's free faces can set its gap. The melt's height is fixed by an assumed volume for each oxide, which the added thickness mostly repeats.", "note": "This is one small glass. Its step scatters from glass to glass by 0.6 to 1.2 V, depending on the layer, so only the mean of many is a prediction. A state's shares are as the DFT code divides it among the atoms, and another division would give other shares.", "zero_of_the_shifts": "The blank only adds HfO₂ to HfO₂, which should shift nothing, yet its vacuum step lies 0.26 ± 0.05 V from that of the stack with no layer, for an unknown cause. So the zero of these shifts is unsure by about that much, and those from the blank were mostly more negative than the measured ones.", "threshold_shift_of_all_cells_V": {"mean": -0.286, "standard_error": 0.068, "cells": 128, "mean_from_the_stack_with_no_layer": -0.021}, "r2SCAN": {"vacuum_step_hafnia_less_silica_eV": -1.462, "slab_gap_eV": 4.048, "highest_filled_state_shares": {"Si": 0.01, "O": 0.93, "Hf": 0.02, "Zr": 0.03, "Y": 0.01}, "lowest_empty_state_shares": {"Si": 0.0, "O": 0.46, "Hf": 0.54, "Zr": 0.0, "Y": 0.0}, "threshold_shift_V": -0.078, "largest_force_left_eV_per_angstrom": 0.074, "dopants": {"Y": {"effective_coordination_number": 4.55, "oxygen_bond_angstrom": 2.249, "share_of_its_oxygens_on_Si": 0.53, "share_of_its_oxygens_on_Hf": 0.53}, "Zr": {"effective_coordination_number": 4.91, "oxygen_bond_angstrom": 2.068, "share_of_its_oxygens_on_Si": 0.45, "share_of_its_oxygens_on_Hf": 0.45}}, "Si_O_Si_bridges": 38, "oxygens_on_one_Si": 20, "O_O_bonds": 0}, "structure_from_the_learned_potentials": {"cell_angstrom": [10.5, 10.5, 30.0], "elements": "Si O Si O O O O Si Si Si O Si Si O O O O O Si O O O Si Si O O Si O O Si Si O Si O O O O O Si O O Si O O O O O Si Si O O O O Si Si O O O O O O Si Si O O O O Si O Si O O O Hf Hf O Hf Hf O Hf Hf O O O O O O O O O Hf Hf Hf O O O O O O O Hf Hf Hf Hf O O O O Hf O O O Hf O O Hf O O O O O Hf O O O O O Hf O O O O Hf O Hf Hf Hf Hf O O O O O Hf Zr O O Zr O O O O O Y Y O O O Y O O O Zr Y Zr O", "tags": "1111100100001101100111010101011000010011100001010010110000011100101110112221112112112111112221111212111212121111121222121121221211121111121112211111111111111111111111", "positions_angstrom": [[7.344, 6.905, 10.084], [0.715, 0.059, 12.479], [1.443, 4.118, 10.855], [1.53, 7.838, 18.109], [7.347, 0.323, 10.199], [4.228, 0.771, 6.253], [3.615, 0.023, 8.607], [10.389, 6.551, 10.393], [8.544, 1.323, 6.369], [1.654, 8.799, 6.873], [7.317, 7.693, 6.35], [6.32, 3.353, 6.405], [6.015, 2.247, 14.109], [7.241, 3.263, 10.222], [10.498, 6.438, 8.794], [8.901, 7.148, 10.602], [0.97, 7.45, 11.145], [3.289, 8.769, 6.704], [4.272, 9.977, 7.222], [6.917, 5.921, 11.295], [2.548, 0.85, 14.332], [7.589, 2.448, 13.743], [1.027, 1.058, 6.084], [5.863, 3.117, 9.45], [3.034, 5.487, 8.27], [4.925, 1.979, 10.176], [7.544, 6.204, 6.993], [10.217, 8.655, 20.366], [8.376, 9.32, 8.233], [2.35, 0.013, 12.953], [4.734, 1.274, 11.601], [3.107, 3.1, 7.379], [0.102, 6.146, 7.214], [7.594, 2.522, 5.82], [7.888, 10.376, 5.953], [0.217, 8.204, 15.901], [9.104, 5.886, 6.686], [1.35, 9.315, 8.415], [4.222, 5.34, 18.757], [9.796, 10.387, 10.127], [10.485, 4.99, 11.039], [2.081, 4.222, 7.914], [1.308, 1.248, 7.69], [0.946, 4.78, 6.907], [2.177, 1.953, 5.306], [3.256, 0.772, 11.875], [8.712, 1.345, 8.013], [6.87, 9.661, 11.24], [7.343, 9.203, 6.953], [6.665, 4.953, 6.412], [5.597, 10.423, 11.875], [1.139, 9.95, 5.826], [6.599, 8.336, 10.327], [3.839, 5.605, 9.671], [8.544, 0.18, 9.137], [5.803, 9.532, 7.345], [6.145, 2.661, 7.883], [0.892, 7.412, 6.565], [7.179, 6.339, 8.571], [5.052, 2.438, 12.756], [1.404, 3.631, 9.293], [1.05, 9.01, 17.052], [2.012, 0.276, 8.801], [4.918, 3.121, 5.568], [1.902, 3.276, 12.108], [10.025, 1.533, 5.724], [1.58, 0.908, 10.186], [0.224, 0.842, 11.062], [5.011, 4.509, 9.57], [3.613, 2.255, 6.079], [2.638, 5.256, 10.755], [9.939, 2.158, 11.432], [1.99, 9.586, 22.845], [8.996, 7.914, 23.975], [0.257, 5.478, 22.367], [9.077, 1.999, 19.564], [8.997, 2.621, 21.772], [8.878, 7.14, 16.225], [9.006, 4.488, 22.873], [3.775, 2.61, 18.377], [5.411, 7.56, 20.117], [7.247, 6.669, 24.103], [7.049, 6.032, 16.061], [7.305, 1.052, 21.508], [5.494, 1.522, 23.55], [8.113, 5.043, 13.563], [5.754, 9.525, 19.785], [2.787, 4.691, 18.322], [4.919, 6.725, 18.184], [4.125, 0.478, 18.035], [3.737, 0.186, 23.382], [7.238, 0.186, 23.394], [5.494, 7.922, 23.969], [4.041, 5.899, 20.318], [3.76, 3.552, 21.431], [5.686, 6.987, 13.925], [0.449, 6.189, 20.416], [3.749, 9.108, 24.685], [8.758, 7.571, 18.11], [8.997, 1.518, 23.565], [10.282, 0.047, 19.723], [9.439, 3.467, 18.188], [3.675, 10.458, 19.882], [3.757, 5.481, 22.365], [8.993, 4.989, 19.235], [1.996, 1.522, 23.547], [5.18, 4.08, 18.531], [1.985, 7.015, 22.169], [8.585, 0.324, 16.868], [3.722, 0.963, 21.608], [0.169, 1.013, 21.518], [3.588, 8.47, 20.424], [2.007, 2.591, 21.712], [5.507, 4.495, 22.862], [7.121, 6.485, 20.454], [0.236, 0.184, 23.392], [5.487, 7.014, 22.163], [3.746, 6.667, 24.106], [8.481, 10.088, 18.898], [0.242, 9.104, 24.694], [0.722, 3.033, 17.45], [6.862, 0.64, 19.423], [7.236, 9.107, 24.694], [2.148, 9.984, 16.381], [2.006, 4.492, 22.864], [0.247, 6.663, 24.112], [7.249, 3.599, 21.327], [7.262, 5.478, 22.365], [0.258, 3.551, 21.327], [3.521, 5.611, 15.779], [2.424, 2.0, 19.705], [5.495, 9.587, 22.833], [5.075, 6.803, 15.839], [8.19, 9.267, 15.812], [7.38, 6.912, 13.03], [9.05, 6.868, 19.893], [5.517, 2.626, 21.799], [1.993, 7.918, 23.974], [0.085, 10.257, 17.678], [2.751, 8.965, 13.004], [1.742, 9.957, 19.754], [8.999, 7.011, 22.167], [8.99, 9.582, 22.848], [1.615, 7.894, 20.186], [2.825, 7.258, 11.903], [8.97, 7.413, 14.135], [5.724, 3.621, 14.972], [1.266, 1.769, 15.838], [4.682, 8.703, 16.059], [5.53, 0.912, 14.838], [5.242, 1.839, 19.848], [10.002, 0.795, 15.318], [7.787, 9.102, 12.477], [3.21, 3.949, 13.765], [9.527, 9.492, 14.009], [3.239, 2.177, 16.492], [9.648, 5.246, 16.374], [1.44, 3.551, 14.963], [8.454, 3.616, 11.852], [6.789, 0.895, 17.488], [8.398, 2.762, 16.647], [4.176, 7.037, 10.318], [7.71, 4.185, 15.323], [1.507, 5.097, 16.544], [4.113, 0.079, 16.03], [2.813, 5.95, 13.253]]}, "structure_after_r2SCAN": {"cell_angstrom": [10.5, 10.5, 30.0], "elements": "Si O Si O O O O Si Si Si O Si Si O O O O O Si O O O Si Si O O Si O O Si Si O Si O O O O O Si O O Si O O O O O Si Si O O O O Si Si O O O O O O Si Si O O O O Si O Si O O O Hf Hf O Hf Hf O Hf Hf O O O O O O O O O Hf Hf Hf O O O O O O O Hf Hf Hf Hf O O O O Hf O O O Hf O O Hf O O O O O Hf O O O O O Hf O O O O Hf O Hf Hf Hf Hf O O O O O Hf Zr O O Zr O O O O O Y Y O O O Y O O O Zr Y Zr O", "tags": "1111100100001101100111010101011000010011100001010010110000011100101110112221112112112111112221111212111212121111121222121121221211121111121112211111111111111111111111", "positions_angstrom": [[7.354, 6.909, 10.077], [0.676, 0.107, 12.467], [1.438, 4.153, 10.86], [1.416, 7.804, 18.064], [7.321, 0.315, 10.168], [4.228, 0.771, 6.253], [3.615, 0.023, 8.607], [10.39, 6.587, 10.387], [8.544, 1.323, 6.369], [1.654, 8.799, 6.873], [7.317, 7.693, 6.35], [6.32, 3.353, 6.405], [5.936, 2.3, 14.089], [7.213, 3.225, 10.24], [10.498, 6.438, 8.794], [8.901, 7.188, 10.587], [0.969, 7.504, 11.122], [3.289, 8.769, 6.704], [4.272, 9.977, 7.222], [6.949, 5.889, 11.267], [2.469, 0.861, 14.329], [7.519, 2.497, 13.762], [1.027, 1.058, 6.084], [5.843, 3.109, 9.449], [3.034, 5.487, 8.27], [4.882, 1.976, 10.145], [7.544, 6.204, 6.993], [10.094, 8.65, 20.356], [8.376, 9.32, 8.233], [2.3, 0.041, 12.94], [4.696, 1.296, 11.582], [3.107, 3.1, 7.379], [0.102, 6.146, 7.214], [7.594, 2.522, 5.82], [7.888, 10.376, 5.953], [0.129, 8.19, 15.854], [9.104, 5.886, 6.686], [1.35, 9.315, 8.415], [4.064, 5.358, 18.698], [9.782, 10.414, 10.14], [10.49, 5.038, 11.044], [2.081, 4.222, 7.914], [1.308, 1.248, 7.69], [0.946, 4.78, 6.907], [2.177, 1.953, 5.306], [3.223, 0.795, 11.878], [8.712, 1.345, 8.013], [6.839, 9.68, 11.229], [7.343, 9.203, 6.953], [6.665, 4.953, 6.412], [5.562, 10.445, 11.852], [1.139, 9.95, 5.826], [6.578, 8.319, 10.363], [3.84, 5.614, 9.664], [8.544, 0.18, 9.137], [5.803, 9.532, 7.345], [6.145, 2.661, 7.883], [0.892, 7.412, 6.565], [7.179, 6.339, 8.571], [5.017, 2.479, 12.71], [1.405, 3.652, 9.301], [0.944, 9.0, 17.018], [2.012, 0.276, 8.801], [4.918, 3.121, 5.568], [1.91, 3.311, 12.107], [10.025, 1.533, 5.724], [1.57, 0.924, 10.176], [0.209, 0.89, 11.047], [5.008, 4.51, 9.577], [3.613, 2.255, 6.079], [2.636, 5.291, 10.752], [9.941, 2.221, 11.403], [1.828, 9.573, 22.795], [8.834, 7.902, 23.925], [0.094, 5.465, 22.317], [8.972, 2.018, 19.531], [8.836, 2.609, 21.72], [8.757, 7.181, 16.187], [8.843, 4.476, 22.823], [3.616, 2.622, 18.346], [5.249, 7.56, 20.075], [7.084, 6.657, 24.053], [6.928, 6.088, 16.03], [7.138, 1.048, 21.456], [5.332, 1.51, 23.5], [8.04, 5.084, 13.557], [5.603, 9.511, 19.723], [2.634, 4.713, 18.258], [4.773, 6.736, 18.134], [4.008, 0.5, 17.996], [3.575, 0.174, 23.332], [7.076, 0.174, 23.344], [5.331, 7.91, 23.919], [3.859, 5.913, 20.258], [3.6, 3.55, 21.384], [5.594, 7.015, 13.864], [0.291, 6.187, 20.372], [3.586, 9.096, 24.635], [8.683, 7.615, 18.071], [8.834, 1.506, 23.516], [10.161, 0.025, 19.694], [9.326, 3.474, 18.163], [3.536, 10.459, 19.835], [3.594, 5.469, 22.316], [8.835, 5.01, 19.165], [1.833, 1.51, 23.498], [5.022, 4.093, 18.5], [1.823, 7.003, 22.119], [8.486, 0.332, 16.838], [3.55, 0.96, 21.563], [0.027, 1.006, 21.476], [3.447, 8.484, 20.426], [1.845, 2.58, 21.671], [5.344, 4.482, 22.812], [6.97, 6.501, 20.404], [0.073, 0.172, 23.342], [5.324, 7.002, 22.113], [3.584, 6.655, 24.056], [8.344, 10.115, 18.898], [0.08, 9.092, 24.644], [0.597, 3.063, 17.377], [6.695, 0.63, 19.359], [7.073, 9.095, 24.644], [2.042, 9.986, 16.385], [1.843, 4.48, 22.814], [0.084, 6.651, 24.062], [7.088, 3.593, 21.276], [7.099, 5.466, 22.315], [0.097, 3.545, 21.288], [3.427, 5.631, 15.74], [2.26, 1.999, 19.66], [5.333, 9.575, 22.783], [4.967, 6.842, 15.78], [8.099, 9.287, 15.771], [7.31, 6.936, 13.001], [8.898, 6.878, 19.846], [5.356, 2.615, 21.756], [1.83, 7.905, 23.924], [-0.073, 10.184, 17.651], [2.692, 8.995, 13.012], [1.612, 9.936, 19.675], [8.837, 6.999, 22.117], [8.828, 9.569, 22.798], [1.486, 7.883, 20.146], [2.829, 7.306, 11.871], [8.885, 7.446, 14.104], [5.613, 3.687, 14.922], [1.166, 1.854, 15.763], [4.589, 8.738, 16.014], [5.422, 0.974, 14.812], [5.073, 1.837, 19.812], [9.917, 0.819, 15.306], [7.756, 9.151, 12.472], [3.194, 4.032, 13.781], [9.478, 9.51, 13.98], [3.117, 2.204, 16.448], [9.495, 5.264, 16.31], [1.357, 3.636, 14.907], [8.424, 3.666, 11.846], [6.671, 0.882, 17.432], [8.271, 2.777, 16.636], [4.183, 7.056, 10.282], [7.628, 4.236, 15.319], [1.378, 5.176, 16.485], [3.994, 0.11, 15.991], [2.784, 6.014, 13.224]]}, "run_times": ["melt and quench of 2 cells with the learned potential PET-MAD, 64 runs (166 atoms): 2,063 to 6,118 s each on 4 vCPUs (AMD EPYC, Intel Xeon).", "r²SCAN relaxation, 128 runs (166 atoms): 125 to 1,102 s each on 16 vCPUs (AMD EPYC, Intel Xeon).", "HSE06 single point, 4 runs (166 atoms): 423 to 1,475 s each on 16 vCPUs (AMD EPYC, Intel Xeon)."]}